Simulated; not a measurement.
{"formula": "FeGaO3", "space_group": "P1", "property": "refractive index and optical absorption", "method": {"name": "r²SCAN+U by independent particles, moved to HSE06's gap, without excitons, local fields, phonons or spin–orbit coupling", "program": "dft", "known_error": "We have no test on magnets, and in our tests on 54 other crystals with direct gaps over 1.2 eV, it missed the refractive index measured below the gap by 3% on average."}, "notes": ["In a magnet one shift for all transitions is crude, and those within an ion's own shell, which colour many such crystals, are missing.", "The onsets share the error of HSE06's gap. In our tests on 44 magnetic insulators of 3d metals, HSE06 missed the measured gap, mostly an edge of absorption, by 0.7 eV on average, and was usually too wide.", "The remaining notes are on the crystal's structure and ground state.", "In our tests on oxides, the gap in r²SCAN with a U missed measured ones by 0.5 eV on average, and was about as often too wide as too narrow.", "r²SCAN+U can choose the wrong magnetic order, or give one to a crystal that really has none."], "values": {"refractive_index_at_long_wavelengths": 2.08, "electronic_permittivity": 4.33, "refractive_index_at_589_nm": 2.16, "refractive_index_at_589_nm_by_polarisation": {"at 10° from c": 2.13, "nearly perpendicular to the ac plane": 2.15, "nearly perpendicular to the bc plane": 2.19}, "birefringence_at_long_wavelengths": 0.057, "birefringence_at_589_nm": 0.065, "abbe_number": 19, "onset_of_direct_absorption_at_1_per_μm_eV": 3.81, "onset_above_band_gap_eV": 0.24, "onset_of_direct_absorption_at_10_per_μm_eV": 4.0, "direct_absorption_at_589_nm_per_μm": 0, "efficiency_of_an_ideal_solar_cell_0.5_μm_thick_by_direct_absorption_percent": 0.4}, "structure": {"cell": {"a": 5.087, "b": 8.743, "c": 9.407, "alpha": 89.85, "beta": 89.83, "gamma": 89.88}, "sites": [["Fe", "1a", 0, 0, 0], ["Fe", "1a", -0.0009, 0.3124, 0.2233], ["Fe", "1a", 0.0164, 0.6845, 0.2131], ["Fe", "1a", 0.3635, 0.6221, 0.7138], ["Fe", "1a", 0.3792, 0.3068, 0.4996], ["Fe", "1a", 0.5023, 0.8062, 0.0004], ["Fe", "1a", 0.8628, 0.1855, 0.7126], ["Fe", "1a", 0.8794, 0.5032, 0.5009], ["Ga", "1a", 0.0147, 1.0001, 0.416], ["Ga", "1a", 0.3651, 0.3047, 0.917], ["Ga", "1a", 0.3734, 0.9925, 0.7241], ["Ga", "1a", 0.5035, 0.4922, 0.2249], ["Ga", "1a", 0.5108, 0.1202, 0.2141], ["Ga", "1a", 0.5149, 0.8071, 0.4161], ["Ga", "1a", 0.8633, 0.5011, 0.9162], ["Ga", "1a", 0.8736, 0.8155, 0.7242], ["O", "1a", 0.0326, 0.6544, 0.6194], ["O", "1a", 0.0316, 0.3216, 0.5875], ["O", "1a", 0.0353, 0.9914, 0.6134], ["O", "1a", 0.1716, 0.4772, 0.3432], ["O", "1a", 0.1747, 0.8217, 0.3571], ["O", "1a", 0.175, 0.1418, 0.8482], ["O", "1a", 0.2039, 0.4833, 0.8574], ["O", "1a", 0.2127, 0.1613, 0.3475], ["O", "1a", 0.2083, 0.8316, 0.8408], ["O", "1a", 0.3442, 0.9836, 0.0908], ["O", "1a", 0.3465, 0.6515, 0.1178], ["O", "1a", 0.3507, 0.3115, 0.1148], ["O", "1a", 0.5318, 0.1535, 0.6187], ["O", "1a", 0.5366, 0.8168, 0.6134], ["O", "1a", 0.5333, 0.4852, 0.5901], ["O", "1a", 0.6656, 0.3304, 0.3424], ["O", "1a", 0.6749, 0.9859, 0.3542], ["O", "1a", 0.6756, 0.6657, 0.8479], ["O", "1a", 0.7025, 0.6418, 0.3486], ["O", "1a", 0.7043, 0.3229, 0.8565], ["O", "1a", 0.7079, 0.9754, 0.8409], ["O", "1a", 0.8396, 0.1505, 0.119], ["O", "1a", 0.8407, 0.4934, 0.1133], ["O", "1a", 0.8464, 0.8209, 0.0893]], "relaxed_in": "r²SCAN+U (U = 2.5 eV on Fe)", "starting_structure": "a calculated one from the Materials Project"}, "ground_state": {"method": "r²SCAN+U", "program": "dft", "energy_above_hull_meV_per_atom": 15, "magnetic_order": "ferrimagnetic"}, "notes_on_the_results": {"notes": ["Every transition is moved up by 1.04 eV, which makes the least direct gap 3.58 eV, as in HSE06. That is also its band gap, to within 0.02 eV.", "The transition across r²SCAN+U's least direct gap, at Γ, is weak: its Kane energy 2|p|²/m is 0.02 eV, as a mean over polarisations. The first transition at that point whose mean Kane energy is 1 eV or more lies 1.38 eV higher.", "The polarisations' onsets lie close together: their spread, from where one reaches 1 per μm to where all do, is 0.06 eV.", "Up to 11 eV, the mean ε₂, smoothed by 0.1 eV, has peaks of 4.1 at 5.5 eV and 4.0 at 6.6 eV.", "The remaining notes are on the crystal's structure and ground state.", "Another structure of this formula, one from the Materials Project in space group Pna2_1, lies 5 meV per atom below the crystal.", "Its opposed Fe moments are equal, as in an antiferromagnet, and it counts as ferrimagnetic only because no symmetry relates their sites."]}, "run_times": {"this_property": ["HSE06 single point with band energies (40 atoms, 16 k-points, bands at 4 k-points, spin-polarised): 82 s on 16 vCPUs (AMD EPYC).", "r²SCAN+U single point with independent-particle optics (40 atoms, 90 k-points, 45-point k-mesh for the optics, 328 bands, k·p interpolation between the k-points, spin-polarised): 5.3 min on 16 vCPUs (Intel Xeon).", "r²SCAN+U single point with independent-particle optics (40 atoms, 90 k-points, 1 k-point for the optics, 97 empty bands, spin-polarised): 8.2 min on 16 vCPUs (Intel Xeon).", "Together these used 4.0 vCPU-hours."]}}